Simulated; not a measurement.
{"formula": "Nb3WS8", "space_group": "R3m", "property": "plasma frequency and Fermi velocity", "method": {"name": "r²SCAN+rVV10", "program": "The DFT code and BoltzTraP2 26.3.1", "known_error": "In our tests on 28 metals, its plasma frequencies missed the measured ones by 13% in the median and were mostly too high, most of all in the magnets Fe and FeSn, at 1.7 and 2.6 times the measured."}, "notes": ["BoltzTraP2 interpolated the bands from 728 irreducible k-points. The sums over the Fermi surface are at 300 K, without spin–orbit coupling. The plasma frequency is Drude's, unscreened. All electrons are taken to have one mean free path λ, which isn't calculated. Correlations that make electrons heavier are left out.", "These are the figures of the magnetic order that is given, and can change much with that order.", "The remaining notes are on the crystal's structure and ground state.", "r²SCAN+rVV10 can give a metal moments that are too large, or that the real one lacks, and can choose the wrong order."], "caution": "The crystal's structure or ground state is in some doubt; see the notes after the results.", "values": {"plasma_frequency_eV": 1.53, "rms_fermi_velocity_1e5_m_per_s": 1.88, "resistivity_times_mean_free_path_1e-16_ohm_m2": 50.4, "lowest_plasma_frequency_eV": 0.6, "highest_plasma_frequency_eV": 1.83, "resistivity_times_mean_free_path_along_best_axis_1e-16_ohm_m2": 34.8, "resistivity_times_mean_free_path_along_worst_axis_1e-16_ohm_m2": 477, "spin_polarisation_of_current_percent": 17}, "structure": {"cell": {"a": 3.299, "c": 73.476}, "sites": [["Nb", "3a", 0, 0, 0], ["Nb", "3a", 0, 0, 0.2497], ["Nb", "3a", 0, 0, 0.4994], ["W", "3a", 0, 0, 0.7497], ["S", "3a", 0, 0, 0.0624], ["S", "3a", 0, 0, 0.1037], ["S", "3a", 0, 0, 0.312], ["S", "3a", 0, 0, 0.3548], ["S", "3a", 0, 0, 0.5617], ["S", "3a", 0, 0, 0.6044], ["S", "3a", 0, 0, 0.8113], ["S", "3a", 0, 0, 0.8541]], "relaxed_in": "r²SCAN+rVV10", "starting_structure": "a calculated one from the Materials Project"}, "ground_state": {"method": "r²SCAN+rVV10", "program": "dft", "energy_above_hull_meV_per_atom": 18, "magnetic_order": "ferromagnetic", "kind_of_order_is_decided_in_this_method": false}, "notes_on_the_results": {"notes": ["The plasma frequency is 1.83 eV in the ab plane and 0.60 along c, with a root mean square of 1.53.", "The resistivity times λ is 34.8 × 10⁻¹⁶ Ω m² in the ab plane and 477 along c, with a harmonic mean of 50.4.", "The mean plasma frequency is 1.17 eV for the majority spin and 0.98 eV for the minority spin, which add in squares. In these sums the two spins have 0.05 and 0.44 states per eV and atom, with root-mean-square velocities of 4.49 and 1.28 × 10⁵ m/s. With one relaxation time, the current's spin polarisation is 17%, in favour of the majority spin.", "The remaining notes are on the crystal's structure and ground state.", "The magnetic order is undecided, since the lowest states are too close to rank with confidence."]}, "run_times": {"this_property": ["r²SCAN+rVV10 single point with band energies, 7 runs (12 atoms, 512 k-points, spin-polarised): from 24 s (bands at 44 k-points) to 72 s (bands at 728 k-points) on 16 vCPUs (AMD EPYC), summing to 5.6 min.", "BoltzTraP2, band interpolation and Boltzmann transport, 4 runs (12 atoms, 8 bands): from 5 s (102 irreducible k-points) to 7 s (44 irreducible k-points) on 4 vCPUs (Intel Xeon), summing to 24 s.", "Together these used 92 vCPU-minutes."]}}